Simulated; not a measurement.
{"formula": "Sr2IrAu3Sn4", "space_group": "P-4m2", "property": "optical response and colour of a metal", "method": {"name": "r²SCAN", "program": "our DFT code", "known_error": "In our tests on 21 metals, its reflectance near 633 nm missed the measured one by 4 percentage points in the median, but by 19 to 28 in copper, TiN and AuAl₂, and in an earlier test by 38 in VN."}, "notes": ["The spectrum is that of independent particles, without local fields or spin–orbit coupling. The free electrons' damping isn't calculated, but taken as 0.1 eV. The transitions between bands are smeared by 0.1 eV, and their lifetimes, which would smooth peaks and dips, are left out.", "A reflectance is a flat surface's at normal incidence, and the colour is that of its mirror reflection in daylight. They and ε are means over polarisations. The film is free-standing and has that mean ε, and the sunlight is AM1.5G. The sphere is far smaller than the wavelength, and a value for a range is a mean over photon energy.", "r²SCAN puts the filled d bands of Au too high, so any transitions from them begin too low, in a true metal by some tenths of an eV.", "The lowest plasmon is taken as the first energy at which ε₁ rises through zero with an ε₂ under 2, or under 5 if that zero is sharp. The strongest peak of energy loss can lie far higher. Over 8 eV ε₁ often grazes zero, so the plasmon can be many eV wide, and another zero could have counted. Its energy hasn't been tested against measurement."], "structure": {"cell": {"a": 4.668, "c": 11.219}, "sites": [["Sr", "2g", 0, 0.5, 0.2395], ["Ir", "1a", 0, 0, 0], ["Au", "1b", 0.5, 0.5, 0], ["Au", "2g", 0, 0.5, 0.6412], ["Sn", "1c", 0.5, 0.5, 0.5], ["Sn", "1d", 0, 0, 0.5], ["Sn", "2g", 0, 0.5, 0.8809]], "relaxed_in": "r²SCAN", "starting_structure": "a calculated one from the Alexandria database"}, "values": {"unscreened_plasma_energy_of_free_electrons_eV": 4.89, "least_unscreened_plasma_energy_over_polarisations_eV": 2.94, "polarisation_of_plasmon_and_onset": "across c", "lowest_plasmon_eV": 12.45, "interband_onset_eV": null, "reflectance_percent": {"450 nm": 42, "550 nm": 52, "633 nm": 60, "650 nm": 61}, "permittivity_at_633_nm": {"ε1": -7.7, "ε2": 13}, "interband_ε2": {"0.5 eV": 45, "0.75 eV": 33, "1 eV": 42, "1.25 eV": 26, "1.5 eV": 16, "2 eV": 12, "3 eV": 10, "5 eV": 6.4}, "plasmonic_quality_−ε1/ε2_at_633_nm": 0.59, "colour_CIELAB": {"L*": 78, "a*": 2, "b*": 10, "C*": 10}, "sunlight_absorbed_by_an_opaque_piece_percent": 37, "daylight_through_a_10_nm_film_percent": 39, "width_of_hyperbolic_range_eV": 0.0, "absorption_of_a_small_sphere_in_water_um2_per_um3": {"400 to 700 nm": 24, "700 to 1350 nm": 5.5}, "mean_interband_ε2_from_800_to_2500_nm": 31}, "ground_state": {"method": "r²SCAN", "program": "our DFT code", "energy_above_hull_meV_per_atom": 72, "magnetic_order": "none"}, "repeats": [{"of": "a metal's optical spectrum", "report": ["Where the record gives no value, any figure that this repeat has for it isn't a value either.", "Optical spectrum by independent particles, in VASP with r²SCAN, on the structure that r²SCAN relaxed in our DFT code, without local fields or spin–orbit coupling. It takes from our DFT code what the highest bands add to ε₁. The free electrons' damping isn't calculated, but taken as 0.1 eV. VASP smears the transitions by 0.25 eV, against 0.1 in our DFT code, so more of the lowest ones' absorption can show at 0.5 eV.", "The free electrons' plasma energy is 4.84 eV (5.5 across c and 3.1 along c). The plasmon is given for light polarised across c, where the crystal conducts best. With the other transitions, the lowest plasmon lies at 12.42 eV, where that polarisation's ε₁ rises through zero and ε₂, with the free electrons' part, is 0.97.", "The transitions between bands give a mean ε₂ of 56 at 0.5 eV, 38 at 1 eV, 12 at 2 eV, 9.7 at 3 eV and 6.4 at 5 eV. For light polarised across c, their ε₂ is already over 1 at 0.3 eV, the lowest energy that is looked at, so no onset is given. A clear window, in which it stays under 1 just above the plasmon, is looked for only where the plasmon lies under 5 eV.", "At 633 nm (1.96 eV) the mean ε is −7.3 + 12i, so that −ε₁/ε₂ is 0.58, and a flat surface reflects 60%, as a mean over polarisations. By axis, ε is −9.2 + 14i across c and −3.5 + 10i along c. By axis it reflects 64% across c and 51% along c, a contrast of 13 points.", "It reflects 45% at 450 nm, 51% at 550 nm and 61% at 650 nm. In daylight that is a lightness L* of 77, with a* = 4 (red is positive and green negative) and b* = 7 (yellow is positive and blue negative), for a chroma of 8.", "An opaque piece absorbs 38% of sunlight (AM1.5G), and a free film 10 nm thick, with its ε averaged over directions, would pass 38% of daylight.", "A sphere of it in water, far smaller than the wavelength, has a cross-section for absorption, in μm² for each μm³, of 24 from 400 to 700 nm and 5.5 from 700 to 1350 nm, as means over photon energy. It has no strong, clear peak between 0.5 and 5 eV, but rises to 71 by 5 eV. The sphere's plasmon needs ε₁ near −3.5 and a small ε₂.", "From 800 to 2500 nm the transitions between bands give a mean ε₂ of 34. Within that range their ε₂ is 56 at 0.5 eV, 40 at 0.75 eV, 38 at 1 eV, 25 at 1.25 eV and 17 at 1.5 eV.", "From 2.16 eV to 3.28 eV, ε₁ is negative for one polarisation and positive for another, and that is the widest of several such stretches. But to count as hyperbolic it has to be larger in size than ε₂ in both, and no such range is 0.05 eV wide. Within that stretch it comes nearest at 2.52 eV, where ε is −4.3 + 9.3i across c and 3.7 + 10i along c.", "These values are from the mean of the spectra on several k-meshes, whose plasma energies are 4.8, 4.8 and 4.9 eV."]}], "notes_on_the_results": {"notes": ["The free electrons' plasma energy is 4.89 eV (5.6 across c and 2.9 along c). The plasmon is given for light polarised across c, where the crystal conducts best. That polarisation's ε₁ first rises through zero at 5.20 eV, but with an ε₂ of 5.5 that is too damped to count as a plasmon. The lowest zero that is sharp, or has little loss, is the plasmon at 12.45 eV.", "Up to 8 eV, the mean ε₂ of the transitions between bands has a local peak of 10 at 3.0 eV. For light polarised across c, the ε₂ of the transitions between bands is already over 1 at 0.3 eV, the lowest energy that is looked at, so no onset is given. A clear window, in which it stays under 1 just above the plasmon, is looked for only where the plasmon lies under 5 eV.", "At 633 nm, by axis, ε is −9.4 + 15i across c and −4.2 + 9.3i along c. Depending on the polarisation, it reflects 64% across c and 53% along c, a contrast of 12 points by the unrounded values.", "The absorption of a small sphere of it in water has no strong, clear peak between 0.5 and 5 eV, but rises to 69 μm² per μm³ by 5 eV. The sphere's plasmon needs ε₁ near −3.5 and a small ε₂.", "From 2.15 eV to 3.23 eV, ε₁ is negative for one polarisation and positive for another, and that is the widest of several such stretches. But to count as hyperbolic it has to be larger in size than ε₂ in both, and no such range is 0.05 eV wide. Within that stretch it comes nearest at 2.56 eV, where ε is −4.0 + 7.8i across c and 4.8 + 9.6i along c."]}, "run_times": {"this_property": ["Our DFT code, r²SCAN single point with independent-particle optics (10 atoms, 256 k-points, 128-point k-mesh for the optics, 162 bands, k·p interpolation between the k-points): 3.3 min on 4 vCPUs (Intel Xeon)."]}}